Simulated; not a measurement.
{"formula": "CaRhP2O7", "space_group": "Imma", "property": "electric field gradients and quadrupole couplings", "method": {"name": "r²SCAN", "program": "dft", "known_error": "In our tests on 74 crystals, none a known magnet or with a U, 83 quadrupole couplings lay typically 10% from the measured ones, but small ones can be far off, and in four salts with nearly degenerate d orbitals Fe's Mössbauer splittings were mostly 1.6 to 3 times too large."}, "notes": ["The gradients are for atoms at rest. Vzz is the tensor's principal value of largest size. A coupling is the size of eQVzz/h, for the isotope's tabulated quadrupole moment Q (Stone, IAEA, INDC(NDS)-0833, 2021). A site's number counts its element's sites in the structure's order.", "The gradients are those of the magnetic state, whose order, uneven filling of the orbitals or slight distortion can give a site a gradient or an asymmetry that the structure's symmetry forbids. Where it makes a site's atoms differ, the largest is given. An NQR line leaves out the hyperfine field of that order, which would split it.", "The remaining notes are on the crystal's structure and ground state.", "Without a U, r²SCAN can turn an insulating oxide or halide with moments into a metal.", "r²SCAN can give a metal moments that are too large, or that the real one lacks, and can choose the wrong order."], "caution": "Some of these results are doubtful; see the notes after them.", "values": {"sites": {"Ca": {"Vzz_1e21_V_per_m2": -2.88, "asymmetry": 0.86, "isotope": "43Ca", "quadrupole_coupling_size_MHz": 2.84, "highest_NQR_line_MHz": 0.561}, "Rh": {"Vzz_1e21_V_per_m2": 6.71, "asymmetry": 0.56}, "P": {"Vzz_1e21_V_per_m2": 4.96, "asymmetry": 0.72}, "O1": {"Vzz_1e21_V_per_m2": 12.8, "asymmetry": 0.63, "Vzz_axis": "along b", "isotope": "17O", "quadrupole_coupling_size_MHz": 7.92, "highest_NQR_line_MHz": 2.23}, "O2": {"Vzz_1e21_V_per_m2": 8.15, "asymmetry": 0.15, "Vzz_axis": "towards a neighbouring P", "isotope": "17O", "quadrupole_coupling_size_MHz": 5.04, "highest_NQR_line_MHz": 1.51}, "O3": {"Vzz_1e21_V_per_m2": -8.88, "asymmetry": 0.97, "isotope": "17O", "quadrupole_coupling_size_MHz": 5.5, "highest_NQR_line_MHz": 1.46}}}, "structure": {"cell": {"a": 5.565, "b": 13.161, "c": 7.321}, "sites": [["Ca", "4a", 0, 0, 0], ["Rh", "4c", 0.25, 0.25, 0.25], ["P", "8h", 0, 0.1413, 0.5629], ["O", "4e", 0, 0.25, 0.664], ["O", "8h", 0, 0.0588, 0.7006], ["O", "16j", 0.2288, 0.1396, 0.4434]], "relaxed_in": "r²SCAN", "starting_structure": "a guess, made by putting other elements into another crystal's structure, and relaxing or resizing it with learned potentials"}, "ground_state": {"method": "r²SCAN", "program": "dft", "energy_above_hull_meV_per_atom": 5, "magnetic_order": "ferromagnetic", "kind_of_order_is_decided_in_this_method": false}, "notes_on_the_results": {"notes": ["By Löwdin's projections, O1's p orbital along the axis of Vzz holds 1.48 electrons, and the two across it 1.79 each on average; O2's p orbital along the axis of Vzz holds 1.56 electrons, and the two across it 1.76 each on average; O3's p orbital along the axis of Vzz holds 1.82 electrons, and the two across it 1.61 each on average. These counts move charge from anions to cations, so they compare only between sites with like neighbours, and to about 0.03 electron. In our tests such counts followed large changes of a gradient, but not always those of about 10%.", "At Ca, Rh and P, a coarser mesh of k-points may change the gradient by up to a quarter, or by 0.04 × 10²¹ V/m² where it is small.", "Where the asymmetry is near 1, Vzz's sign and axis say little.", "The remaining notes are on the crystal's structure and ground state.", "The crystal's relaxation began in space group Pnma with 44 atoms in the primitive cell, and ended within 0.03 Å of the higher symmetry of space group Imma.", "The magnetic order is undecided, since the lowest states are too close to rank with confidence.", "The ground state's Fermi level lies about 1.9 eV below a gap of about 0.4 eV, with 2 holes between them for every 22 atoms."]}, "run_times": {"this_property": ["r²SCAN single point with electric field gradients, 2 runs (44 atoms, spin-polarised): 67 s (96 k-points) and 1.9 min (210 k-points) on 16 vCPUs (AMD EPYC).", "r²SCAN single point (44 atoms, 160 k-points, spin-polarised): 2.2 min on 16 vCPUs (AMD EPYC).", "Together these used 83 vCPU-minutes."]}}